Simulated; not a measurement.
{"formula": "CeCrS3", "space_group": "Pnma", "property": "orbital make-up of the electronic states", "method": {"name": "r²SCAN, with Löwdin's projections of the states", "program": "our DFT code", "known_error": "In our tests on 61 crystals, our DFT code and VASP agreed within 0.05 eV on a centre and 1 point on a share nine times in ten, but another choice of orbitals often changes a share by 10 to 60% of itself, and typically moves a centre by 0.1 eV, or by 0.3 for an early metal's d and 0.7 for a metal's p."}, "notes": ["Our DFT code projects the states on free atoms' orbitals, made orthogonal by Löwdin's method, and our own script averages over energy, so counts and shares are approximate.", "The remaining notes are on the crystal's structure and ground state.", "The measured crystal that matches it was made under high pressure, and may be only metastable at normal pressure.", "r²SCAN leaves the 4f electron of trivalent Ce at the Fermi level, which can make an insulator a metal. A partly filled 4f shell has several states in r²SCAN, and a calculation can end in one that is up to 0.1 eV per atom above the lowest.", "Beside the open 4f shell of trivalent Ce, Eu or Yb, the gap in r²SCAN usually opens at the 4f levels, and was 4 to 8 times too narrow in our tests on five oxides.", "r²SCAN can choose the wrong magnetic order, or give one to a crystal that really has none."], "structure": {"cell": {"a": 7.794, "b": 3.782, "c": 13.158}, "sites": [["Ce", "4c", 0.0878, 0.25, 0.1709], ["Cr", "4c", 0.3447, 0.25, 0.9478], ["S", "4c", 0.1966, 0.25, 0.789], ["S", "4c", 0.3355, 0.25, 0.505], ["S", "4c", 0.4834, 0.25, 0.1087]], "relaxed_in": "r²SCAN", "starting_structure": "a calculated one from the Materials Project"}, "values": {"filled_shells": null, "shares_of_the_band_edges_percent": null}, "ground_state": {"method": "r²SCAN", "program": "our DFT code", "energy_above_hull_meV_per_atom": 0, "magnetic_order": "ferrimagnetic"}, "notes_on_the_results": {"notes": ["A run for this analysis departs from the ground state's: a moment differs by 5.46 μB. So one of the two isn't converged, or they are in different states. For that reason its figures, which follow, don't count as the crystal's values. Filled states per atom, of the shells that this analysis covers, with their centre, and in brackets their mean energies around the 10% and the 90% mark: Ce 5d, 1.8 electrons at −4.80 eV (−13.04 to −2.17); Ce 4f, 1.2 electrons at −0.41 eV (−2.64 to −0.07); Cr 3d, 4.7 electrons at −2.90 eV (−5.84 to −1.43); S 3p, 4.6 electrons at −3.53 eV (−5.41 to −1.65). Energies are from the valence-band top, and states are counted down to −12 eV, or −17 for Ce 5d, Cr 3d and S 3p. A shell may have gaps between its marks, and a little weight in a distant band can pull either one far out. The d shell of Ce is wide enough to take in part of its neighbours' states, so its count can be too high.", "A run for this analysis departs from the ground state's: a moment differs by 5.46 μB. So one of the two isn't converged, or they are in different states. For that reason its figures, which follow, don't count as the crystal's values. States within 0.3 eV of the valence-band top: 95% Ce 4f, 2% Ce 5d, 2% S 3p and 1% Cr 3d. The highest filled state itself is 89% Ce 4f, 7% S 3p, 3% Ce 5d and 1% Cr 3d. The d shell of Ce is wide enough to take in part of its neighbours' states, so its share can be too high. States within 0.3 eV of the conduction-band bottom: 43% Ce 5d, 27% Cr 3d, 16% Ce 4f, 5% S 3p and 8% in other orbitals. The lowest empty state itself is 50% Ce 5d, 32% Cr 3d, 5% Ce 4f, 3% S 3p and 10% in other orbitals. The analysis covers only Ce 5d, Ce 4f, Cr 3d and S 3p, so any other shell, such as the s of Ce and Cr, counts among the other orbitals, however large its part. The other spin's edge lies 0.03 eV below the top and 0.08 eV above the bottom. The top and the bottom have the same spin."]}, "run_times": {"this_property": ["Our DFT code, r²SCAN single point with density of states, with its SCF unconverged, 2 runs (40 atoms, 280-point k-mesh for the density of states, spin-polarised): 19 min (48 k-points) and 79 min (144 k-points) on 16 vCPUs (AMD EPYC).", "Our DFT code, r²SCAN single point with density of states, 2 runs (40 atoms, 280-point k-mesh for the density of states, spin-polarised): 48 min (48 k-points) and 2.6 h (144 k-points) on 32 vCPUs.", "Together these used 134 vCPU-hours."]}}